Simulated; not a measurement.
{"formula": "RbTlRhF6", "space_group": "P312", "property": "effective masses", "method": {"name": "r²SCAN without spin–orbit coupling or phonons, as the bare bands' conductivity masses, averaged over each edge's carriers at 300 K", "program": "The DFT code and BoltzTraP2 26.3.1"}, "notes": ["A carrier's mass is the harmonic mean over directions.", "The distance to the next band is the least at one k-point, among the states within 0.1 eV of the edge.", "Spin–orbit coupling on its heavy atoms can change the masses markedly.", "The moments are held in their order, which a real crystal may have lost at 300 K. Another order, even of nearly the same energy, can halve or double a heavy mass.", "Values are capped at 50 mₑ. A heavier mass is only rough, and the interpolation's noise can make it far too light.", "The remaining notes are on the crystal's structure and ground state.", "The magnetic orders were compared without spin–orbit coupling, which is strong on Rh, and can change which is lowest.", "r²SCAN can choose the wrong magnetic order, or give one to a crystal that really has none."], "caution": "Some of these results are doubtful; see the notes after them.", "structure": {"cell": {"a": 6.218, "c": 5.373}, "sites": [["Rb", "1a", 0, 0, 0], ["Tl", "1d", "1/3", "2/3", 0.5], ["Rh", "1f", "2/3", "1/3", 0.5], ["F", "6l", 0.408, 0.0761, 0.7022]], "relaxed_in": "r²SCAN", "starting_structure": "a calculated one from the Alexandria database"}, "values": {"electron_mass_mₑ": 25, "electron_masses_by_direction_mₑ": {"in the ab plane": 18, "along c": "over 50"}, "electron_density_of_states_mass_mₑ": 9.8, "effective_density_of_conduction_states_at_300_K_per_cm3": 7.7e+20, "distance_to_the_next_conduction_band_of_its_spin_eV": 2.3, "hole_mass_mₑ": 22, "hole_masses_by_direction_mₑ": {"in the ab plane": 17, "along c": "over 50"}, "hole_density_of_states_mass_mₑ": 26, "effective_density_of_valence_states_at_300_K_per_cm3": 3.3e+21, "distance_to_the_next_valence_band_of_its_spin_eV": 0.0}, "ground_state": {"method": "r²SCAN", "program": "dft", "energy_above_hull_meV_per_atom": 65, "magnetic_order": "antiferromagnetic"}, "notes_on_the_results": {"notes": ["Electrons: 18.3 mₑ in the ab plane and 95 along c, with a harmonic mean of 25.0. Their density-of-states mass, with all bands and valleys, is 9.76 mₑ. At the edge's own wavevector, the next band of its spin lies 2.50 eV higher. Among the states within 0.1 eV of the edge, that vertical distance falls to about 2.30 eV.", "Holes: 16.7 mₑ in the ab plane and 54 along c, with a harmonic mean of 21.7. Their density-of-states mass, with all bands and valleys, is 25.9 mₑ. At the edge's own wavevector, the next band of its spin lies 0.04 eV lower. Among the states within 0.1 eV of the edge, that vertical distance falls to zero.", "The gap of these bands, 0.33 eV, is well under HSE06's, 0.81, so their edges may be other states than the real ones, or have other shapes.", "The magnetic cell is twice as large as the crystal's primitive cell. That folds the bands, so the next band can be the same one, brought from another wavevector.", "The remaining notes are on the crystal's structure and ground state.", "Without a U, the gap in r²SCAN of a compound with moments on an open d shell can be several times too narrow."], "on_the_method": {"known_error": "We have no test on magnets or on bands as narrow as its electrons' and holes', whose masses depend strongly on the functional, and whose real carriers often hop as small polarons."}}, "run_times": {"this_property": ["r²SCAN single point with band energies, 4 runs (18 atoms, 144 k-points, spin-polarised): from 16 s (bands at 74 k-points) to 1.9 min (bands at 320 k-points) on 16 vCPUs, summing to 4.0 min.", "BoltzTraP2, band interpolation and Boltzmann transport (18 atoms, 8 bands, 62 irreducible k-points): 3 s on 4 vCPUs (AMD EPYC).", "Together these used 64 vCPU-minutes."]}}